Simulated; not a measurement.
{"formula": "Sr2Np2O7", "space_group": "P2_1/m", "property": "Bader charges", "method": {"name": "r²SCAN+U (U = 1 eV on Np), with Bader's analysis of the density", "program": "our DFT code", "known_error": "In our tests on over 100 crystals, our DFT code's and VASP's mean charges of an element differed by 0.01 e in the median, and by about 0.3 e at most, in perchlorates, where our DFT code's match a calculation with all the electrons."}, "notes": ["Sites are numbered by element in the order of the structure's list, and are given only where an element's atoms differ by 0.05 e or more.", "A Bader charge is not an oxidation state: in a salt it's usually smaller, and in an alloy it also counts how the atoms share the space.", "Our own script averages the atoms' charges, and gives any maximum of the density on a bond between two like atoms of a non-metal or metalloid to those atoms.", "The values leave out spin–orbit coupling.", "The remaining notes are on the crystal's structure and ground state.", "The ground state's moments on neptunium are the spins alone, without the orbital moments that spin–orbit coupling brings. The real moments on neptunium, and their order, may be quite different, or they may vanish.", "With spin–orbit coupling a gap in r²SCAN+U is usually too narrow, so it needn't be nearer the real one than the gap without.", "r²SCAN+U can choose the wrong magnetic order, or give one to a crystal that really has none."], "values": {"mean_charges_e": {"Sr": 1.64, "Np": 2.68, "O": -1.24}, "charges_of_unlike_sites_e": {"O1": -1.16, "O2": -1.28, "O3": -1.22, "O4": -1.22, "O5": -1.27}, "mean_basin_volumes_Å3": {"Sr": 16.8, "Np": 15.6, "O": 15.2}}, "structure": {"cell": {"a": 6.57, "b": 7.988, "c": 6.976, "beta": 110.81}, "sites": [["Sr", "2a", 0, 0, 0], ["Sr", "2e", 0.0184, 0.25, 0.4868], ["Np", "2d", 0.5, 0, 0.5], ["Np", "2e", 0.4906, 0.25, 0.9683], ["O", "2e", 0.1744, 0.25, 0.8678], ["O", "2e", 0.4341, 0.25, 0.6039], ["O", "2e", 0.8131, 0.25, 0.0921], ["O", "4f", 0.1758, 0.5225, 0.397], ["O", "4f", 0.4537, 0.0444, 0.1706]], "relaxed_in": "r²SCAN+U (U = 1 eV on Np)", "starting_structure": "a guess, made by putting other elements into another crystal's structure, and relaxing or resizing it with learned potentials"}, "ground_state": {"method": "r²SCAN+U", "program": "our DFT code", "energy_above_hull_meV_per_atom": 0, "magnetic_order": "ferrimagnetic"}, "run_times": {"this_property": ["Our DFT code, r²SCAN+U single point with Bader charges (22 atoms, 120 k-points, spin-polarised): 2.1 min on 16 vCPUs (Intel Xeon)."]}}